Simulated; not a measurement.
{"formula": "UTc2Cu", "space_group": "P4/mmm", "property": "electric field gradients and quadrupole couplings", "method": {"name": "r²SCAN", "program": "dft", "known_error": "In our tests on 74 crystals, 83 quadrupole couplings of various elements lay typically 10% from the measured ones, and within 25% four times in five, though small ones can be far off."}, "notes": ["The gradients are for atoms at rest. Vzz is the tensor's principal value of largest size. A coupling is the size of eQVzz/h, for the isotope's tabulated quadrupole moment Q (Stone, IAEA, INDC(NDS)-0833, 2021).", "Spin–orbit coupling is left out, which can move the gradients at and beside U. In our tests it moved some heavy elements' by next to nothing, and Bi's in Bi₂Se₃ by over half.", "The remaining notes are on the crystal's structure and ground state.", "DFT can miss strong correlation in the 5f bands of uranium, so the real states at the Fermi level may be quite different."], "caution": "Some of these results are doubtful; see the notes after them.", "structure": {"cell": {"a": 4.144, "c": 3.589}, "sites": [["U", "1a", 0, 0, 0], ["Tc", "2e", 0, 0.5, 0.5], ["Cu", "1c", 0.5, 0.5, 0]], "relaxed_in": "r²SCAN", "starting_structure": "a calculated one from the Open Quantum Materials Database"}, "values": {"sites": {"U": {"Vzz_1e21_V_per_m2": null}, "Tc": {"Vzz_1e21_V_per_m2": -12.7, "asymmetry": 0.29, "isotope": "99Tc", "quadrupole_coupling_size_MHz": 39.5, "highest_NQR_line_MHz": 6.54}, "Cu": {"Vzz_1e21_V_per_m2": -1.77, "asymmetry": 0.0, "Vzz_axis": "along c", "isotope": "63Cu", "quadrupole_coupling_size_MHz": 9.42, "highest_NQR_line_MHz": 4.71}}}, "ground_state": {"method": "r²SCAN", "program": "dft", "energy_above_hull_meV_per_atom": 9, "magnetic_order": "none"}, "notes_on_the_results": {"notes": ["In 10²¹ V/m², Vzz comes out as +38.8 (asymmetry 0.00) at U. That isn't given as a value, since the f shell may be partly filled, and this calculation can't be relied on for which of its orbitals are filled.", "By Löwdin's projections, Cu's d orbitals hold 9.59 electrons, and dxy + dx²−y² − (dxz + dyz)/2 − dz² is −0.02, with z along the axis of Vzz. These counts move charge from anions to cations, so they compare only between sites with like neighbours, and to about 0.03 electron. A positive imbalance makes Vzz more positive, but uneven p orbitals, which aren't counted, often outweigh it.", "At Tc, a coarser mesh of k-points may change the gradient by up to a quarter, or by 0.04 × 10²¹ V/m² where it is small."]}, "run_times": {"this_property": ["r²SCAN single point with electric field gradients (4 atoms, 15,884 k-points): 62 s on 16 vCPUs (Intel Xeon).", "r²SCAN single point with electric field gradients (4 atoms, 6,272 k-points): 41 s on 4 vCPUs (AMD EPYC).", "r²SCAN single point (4 atoms, 3,328 k-points): 33 s on 4 vCPUs (AMD EPYC).", "Together these used 21 vCPU-minutes."]}}